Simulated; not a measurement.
{"formula": "Fe2Rh4GaAl", "space_group": "P4/mmm", "property": "magnetic moments under pressure", "method": {"name": "r²SCAN, from cells of slightly less and more volume with the shape and atoms relaxed, at 0 K", "program": "dft", "known_error": "In our tests of r²SCAN on three strongly magnetic metals, the net moment's fall with pressure was within 12% of the measured one in two of them, but three times too small in YFe₂, and in 29 crystals whose d ln m/d ln V was 1 or more, another meta-GGA found no magnetic order in half, and typically differed by a factor of two in the rest."}, "notes": ["The remaining notes are on the crystal's structure and ground state.", "r²SCAN can give a metal moments that are too large, or that the real one lacks, and can choose the wrong order."], "caution": "Some of these results are doubtful; see the notes after them.", "structure": {"cell": {"a": 4.243, "c": 5.944}, "sites": [["Fe", "1a", 0, 0, 0], ["Fe", "1d", 0.5, 0.5, 0.5], ["Rh", "4i", 0, 0.5, 0.249], ["Ga", "1b", 0, 0, 0.5], ["Al", "1c", 0.5, 0.5, 0]], "relaxed_in": "r²SCAN", "starting_structure": "a calculated one from the Open Quantum Materials Database"}, "values": {"log_moment_slope_with_log_volume": null, "hydrostatic_bulk_modulus_GPa": null}, "ground_state": {"method": "r²SCAN", "program": "dft", "energy_above_hull_meV_per_atom": 0, "magnetic_order": "ferromagnetic"}, "notes_on_the_results": {"notes": ["Under pressure the cell shears or folds, by up to 8.8%, so no slope is given.", "Its elastic constants didn't settle whether the structure is mechanically stable, and these results are for it with its symmetry kept."]}, "run_times": {"this_property": ["r²SCAN relaxation in a fixed cell, 5 runs (8 atoms, 768 k-points, spin-polarised): from 12 s (1 step) to 19 s (3 steps) on 16 vCPUs (AMD EPYC), summing to 83 s."]}}